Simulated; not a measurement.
{"formula": "Sr2InRuO6", "space_group": "P2_1/c", "property": "dielectric response", "method": {"name": "r²SCAN finite displacements for the vibrations and the Born charges, by forces and Berry phases, and HSE06 perturbation theory for the electronic permittivity, at 0 K, in its magnetic order and averaged over that order's domains", "program": "dft", "known_error": "In our tests of this method on magnetic insulators in which HSE06 gave a value, most of them with a U, the electronic permittivity was typically 5% from the measured one (12 crystals, whose mean errors reached 10%), and the static one typically 7% (15, many measured at room temperature, whose mean errors reached 21%), but no tested crystal had a moment on a 4d or 5d metal."}, "notes": ["Perturbation theory here doesn't take r²SCAN with spin, so the electronic permittivity is HSE06's, on the same structure.", "The indices and the reflectance, at normal incidence, hold well below the gap and above the vibrations, and the polarisability is by Clausius and Mossotti's relation. A single permittivity is a mean over directions, and the single index and the reflectance follow from the mean electronic permittivity. The principal indices are listed lowest first, and the birefringence is their spread.", "Tensors have x along a and y in the plane of a and b, and a Born tensor is that of the atom at its site's listed position, with a row for each direction of the field. An element's sites are numbered in the structure's order.", "The listed frequencies are harmonic, at Γ and transverse, with each degenerate set given once. Stability away from Γ wasn't calculated.", "The remaining notes are on the crystal's structure and ground state.", "r²SCAN can choose the wrong magnetic order, or give one to a crystal that really has none."], "caution": "Some of these results are doubtful; see the notes after them.", "structure": {"cell": {"a": 5.689, "b": 5.7, "c": 9.83, "beta": 125.15}, "sites": [["Sr", "4e", 0.2563, 0.0308, 0.7503], ["In", "2a", 0, 0, 0], ["Ru", "2d", 0.5, 0, 0.5], ["O", "4e", 0.1938, 0.0133, 0.262], ["O", "4e", 0.2639, 0.7054, 0.0352], ["O", "4e", 0.3333, 0.2274, 0.0365]], "relaxed_in": "r²SCAN", "starting_structure": "a calculated one from the Alexandria database"}, "values": {"static_permittivity": 20.0, "electronic_permittivity": 5.04, "ionic_permittivity": 14.9, "refractive_index": 2.25, "principal_refractive_indices": [2.24, 2.249, 2.25], "birefringence": 0.01, "reflectance_below_the_gap": 0.147, "electronic_polarisability_Å3_per_formula_unit": 17.9, "static_permittivity_tensor": [[18.6, 0, -0.2], [0, 21.1, 0], [-0.2, 0, 20.2]], "electronic_permittivity_tensor": [[5.05, 0, -0.02], [0, 5.06, 0], [-0.02, 0, 5.02]], "born_charges_e": [{"site": "Sr", "mean": 2.51, "tensor": [[2.55, -0.15, -0.11], [-0.18, 2.49, 0.06], [0.07, 0.14, 2.48]]}, {"site": "In", "mean": 4.64, "tensor": [[4.63, -0.37, 0.56], [0.35, 4.65, 0.01], [-0.5, 0.09, 4.64]]}, {"site": "Ru", "mean": 6.01, "tensor": [[6.02, -0.33, -0.53], [0.23, 5.99, -0.03], [0.42, -0.08, 6.02]]}, {"site": "O1", "mean": -2.61, "tensor": [[-1.85, 0, -0.42], [-0.08, -1.63, 0.11], [-0.53, 0.13, -4.36]]}, {"site": "O2", "mean": -2.61, "tensor": [[-3.33, 1.27, 0.26], [1.34, -2.77, -0.22], [0.27, -0.13, -1.72]]}, {"site": "O3", "mean": -2.61, "tensor": [[-2.7, -1.31, 0.25], [-1.31, -3.41, 0.37], [0.22, 0.29, -1.72]]}], "infrared_active_frequencies_cm-1": [93, 106, 114, 122, 128, 141, 144, 152, 155, 202, 210, 215, 222, 226, 227, 261, 272, 277, 284, 323, 339, 341, 351, 364, 373, 394, 430, 557, 561, 572, 573, 579, 583], "permittivity_that_each_adds": [0.06, 0.16, 0.33, 0.23, 0.1, 0.13, 0.99, 0.58, 0.42, 1.8, 1.38, 2.15, 0.57, 0.02, 0.72, 0.03, 0.03, 0.09, 0.04, 0.22, 0.58, 0.21, 0.51, 0.99, 0.24, 0.01, 0.05, 0.01, 0.82, 0.02, 0.77, 0.67, 0.0], "other_optical_frequencies_cm-1": [95, 111, 119, 135, 138, 139, 151, 162, 174, 213, 249, 276, 314, 348, 375, 393, 400, 426, 528, 529, 536, 688, 725, 753], "highest_polar_longitudinal_frequency_cm-1": 739}, "ground_state": {"method": "r²SCAN", "program": "dft", "energy_above_hull_meV_per_atom": 0, "magnetic_order": "antiferromagnetic"}, "notes_on_the_results": {"notes": ["Of the 14.9 that the ions add to the mean permittivity, 2.15 comes from the vibration at 215 cm⁻¹ (kinetic energy 45% In, 44% O and 10% Ru), 1.80 from that at 202 cm⁻¹ (41% O, 39% In and 18% Ru) and 1.38 from that at 210 cm⁻¹ (52% In and 38% O). The lowest vibration that adds 0.1 or more is at 106 cm⁻¹ (67% Sr and 28% In), and adds 0.16. The polar vibrations' mean frequency, weighted by what each adds and taken over inverse squares, is 209 cm⁻¹.", "The lowest optical vibration's kinetic energy is 68% Sr, 12% In and 11% O, and the highest one's 100% O.", "Where the gap without exact exchange is narrow or closed, as it is here, HSE06's electronic permittivity can be far off.", "The structure's symmetry forbids piezoelectricity.", "For comparison, the crystal was relaxed again and calculated wholly in PBEsol, with a U of 3.5 eV on Ru. Its volume there is 1.1% smaller. Its gap on the k-mesh is then 1.34 eV. That gives a mean electronic permittivity of 6.30 and a static one of 21.2, with the lowest vibration at 90 cm⁻¹. That relaxation, and any run in PBEsol with phonons or Berry phases, count in this record's times, but not in its values.", "The remaining notes are on the crystal's structure and ground state.", "Without a U, the gap in r²SCAN of a compound with moments on an open d shell can be several times too narrow.", "The ground state leaves out spin–orbit coupling, which is strong on Ru, and can change or remove the moments, and with them the order and any gap."]}, "run_times": {"this_property": ["r²SCAN finite-difference Γ-point phonons with their ground state (40 atoms, 48 k-points, spin-polarised): 42 min on 16 vCPUs (AMD EPYC).", "r²SCAN single point with Berry-phase polarisation, 61 runs (40 atoms, 5×5×5 k-mesh, spin-polarised): 52 s to 3.4 min each on 16 vCPUs (AMD EPYC), summing to 2.6 h.", "HSE06 single point (40 atoms, 16 k-points, spin-polarised): 51 s on 16 vCPUs (AMD EPYC).", "HSE06 DFPT permittivity and Born charges with their ground state (40 atoms, 16 k-points, further k-points of its own for the field's response, spin-polarised): 22 min on 32 vCPUs (AMD EPYC).", "PBEsol+U single point, 2 runs (40 atoms, spin-polarised): 14 s (16 k-points) and 45 s (90 k-points) on 16 vCPUs (AMD EPYC).", "PBEsol+U relaxation (40 atoms, 16 k-points, spin-polarised, 5 steps): 25 s on 16 vCPUs (AMD EPYC).", "PBEsol+U single point with band energies, 2 runs (40 atoms, 90 k-points, spin-polarised): 42 s (bands at 14 k-points) and 61 s (bands at 79 k-points) on 16 vCPUs (AMD EPYC).", "PBEsol+U DFPT Γ-point phonons, permittivity and Born charges with their ground state (40 atoms, 48 k-points, further k-points of its own for the field's response, spin-polarised): 15 min on 16 vCPUs (AMD EPYC).", "Together these used 69 vCPU-hours."]}}